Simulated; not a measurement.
{"film": "amorphous Ga–Zn oxide (Ga:Zn = 1:1)", "defect": "an oxygen vacancy", "method": "Plane-wave PAW DFT in VASP 6.6.1, with the potentials In_d, Ga_d_GW, Zn, O and H, at 450 eV, in a periodic amorphous cell of about 72 metal atoms, made self-consistent at the one k-point (¼, ¼, ¼). Each run begins with a rough one in PBEsol, which in a charged cell gives a BRMIX warning, as it starts from neutral atoms. Every run is a single point at a structure that r²SCAN relaxed in our DFT code, in a cell that a learned potential had quenched. A defect's structure is a minimum from a search about one site. It needn't be the lowest there, nor its charge the stable one. The cell has one defect for about 100 O, and a uniform background cancels any charge. Its O are matched to the perfect film's by the least movement, which also names any vacant site, and a distance from the defect is from the nearest of that site and its H. r²SCAN and LAK are meta-GGAs, and HSE06 is a screened hybrid. A shift is a core electron's binding energy, as XPS sees it, less its element's mean in the perfect cell. An initial-state shift has no hole, and is that of the depth of r²SCAN's 1s level, for the metals too. A shift with the hole comes from the cost in total energy of taking an electron from one atom's O 1s, In 3d, Ga 2p or Zn 2p shell and out of the cell, while the valence electrons relax, without spin, and the atoms and the other core electrons are held. That cost less the 1s level's depth is set against its mean over eight O, or two atoms of that metal, drawn at random from the perfect cell, and the difference is added to the initial-state shift. A defect's cell is aligned with the perfect one on the levels of the half of the atoms that lie furthest from the defect. The atoms described are any hydroxyl's O, the nearest metal to any H on metal and, where electrons are trapped, the nearby metal or pair of metals whose spheres gain most s electrons in r²SCAN. Beside an H, those must also match the metals that hold the electrons in our DFT code. If that leaves no O or no metal, the most changed one is added, which is that within 4 Å whose 1s level the defect moves most, up or down. In, Ga and Zn count as bonded to O within 2.65, 2.35 and 2.5 Å, and to H within 2.45, 2.2 and 2.25, and H to O within 1.3.", "film's_making": "The film is modelled by 8 cubic, periodic and stoichiometric cells of 162 atoms, with no surface and no hydrogen of their own. A learned potential cooled each from a melt, at 10 K/ps from 1,900 to 700 K, at no pressure. r²SCAN relaxed the cells to zero pressure, though a cube keeps a shear stress of about 1 GPa, and aged them: it put a vacancy (neutral, and +2) or a proton at each O, or a hydride beside each metal atom, relaxed, undid that and relaxed again, and kept any form that was over 0.04 eV lower with no O–O or metal–metal bond. A wider search can still find lower ones. A sputtered or ALD film isn't made so, and its structure may differ.", "known_errors": "An initial-state shift can have the wrong sign beside a defect: in our first 450 or so defects, r²SCAN's hole added 0.4 to 1.0 eV at a hydroxyl, and took 0.3 to 1.0 eV from a metal with trapped electrons, 0.2 ± 0.1 from a hydride's metal and 0.1 ± 0.2 from an O beside a vacancy. Beside a charged defect that was alone, with no free carriers, the shifts would be roughly 0.2 eV higher for each positive charge and lower for each negative one, which can be 100% of them, and that isn't added. The few drawn atoms leave the zero of the shifts with a hole unsure by about 0.04 eV, or 8% of a shift of 0.5 eV. In five defects' cells, a cutoff of 600 eV or four k-points moved r²SCAN's shifts by at most 0.01 eV, or 2% of their mean size. Between gases, such shifts were within about 5% of those of PySCF with all electrons, though each metal had only two or three gases. No larger cell was tried, and no second code has repeated a film.", "lab_check": "Against hydroxyls' measured O 1s shifts in eight crystalline hydroxides and oxyhydroxides, r²SCAN's were 14% (0.16 eV) off on average, mostly too small, which passes our bar of 25%. LAK's and HSE06's were 12% off. In amorphous InGaZnO₄, ZnGa₂O₄ and ZnAl₂O₄, seven separations of O 1s from a metal's line, less the same in that metal's own oxide, were 92% (0.23 eV) off in r²SCAN, which misses that bar, though the sources themselves scatter by 0.1 to 0.3 eV. The shifts of metal–metal bonds in GaSe and InSe had the right sign and were 33% too small, but are too few for a test. No shift at a vacancy or a hydride was checked.", "series": "XPS shifts: oxygen vacancies in amorphous Ga–Zn oxide (Ga:Zn = 1:1)", "cell": {"name": "cell 4, site 82", "atoms_with_no_defect": "Ga36 Zn36 O90", "side_Å": 12.64, "film's_density_g/cm³": 5.17}, "charge": "+2", "metals_about_the_vacant_site_in_the_perfect_film": "Ga2Zn", "atoms_within_4_Å_of_the_defect_or_described_below,_by_their_numbers_in_this_cell,_xyz_in_Å": "the vacant site: 0.00 0.00 0.00; Zn 43: -0.86 0.25 -1.24; O 111: -0.84 -1.40 -0.39; Ga 20: 0.12 -1.73 1.11; O 155: 1.51 -1.14 -1.73; O 136: -0.08 -0.57 2.55; O 148: -0.26 2.14 1.57; O 99: -0.07 2.39 -1.24; Ga 32: 0.93 2.72 0.32; O 91: -2.70 1.10 -0.95; Zn 58: -0.02 -2.43 -1.94; O 118: -0.44 0.46 -3.10; O 159: 2.55 1.95 0.18; O 96: 1.77 -2.59 0.97; Ga 12: 1.37 0.09 -3.02; Ga 16: 0.39 1.13 3.15; Ga 35: -1.89 2.77 -1.41; O 121: -1.02 -2.92 2.02; Zn 65: -2.07 -1.50 2.83; Zn 59: -3.67 0.93 0.70; Zn 50: 3.26 -1.67 -1.33", "about_this_form": ["The film doesn't go back once this defect is undone, so its changes include a lasting rearrangement."], "atoms": [{"line": "O 1s of atom 136", "is": "the most changed O within 4 Å", "neighbours_(and_how_many_O_each_metal_has)": "Ga at 1.86 Å (4 O), Ga at 1.86 Å (5 O), Zn at 2.21 Å (4 O), Zn at 2.27 Å (5 O)", "from_the_defect_Å": 2.61, "in_the_perfect_film": "Ga at 1.83 Å (4 O), Ga at 1.83 Å (4 O), Zn at 1.99 Å (4 O)", "moved_from_there_Å": 0.55, "initial-state_shift_in_r²SCAN_eV": 0.24, "of_which_the_change_from_the_perfect_film_eV": 0.56, "shift_with_the_hole_eV": {"r²SCAN": 0.15, "LAK": 0.15, "HSE06": 0.17}}, {"line": "Zn 2p of atom 43", "is": "the most changed metal within 4 Å", "neighbours": "O at 1.86, 1.92, 2.05 and 2.28 Å; nearest metal Ga at 2.73 Å", "from_the_defect_Å": 1.53, "in_the_perfect_film": "O at 1.86, 1.93, 1.97 and 2.00 Å; nearest metal Zn at 2.93 Å", "moved_from_there_Å": 0.76, "initial-state_shift_in_r²SCAN_eV": 0.64, "of_which_the_change_from_the_perfect_film_eV": 0.79, "shift_with_the_hole_eV": {"r²SCAN": 0.56, "LAK": 0.56, "HSE06": 0.56}}], "other_atoms_within_4_Å": {"columns": "the atom (and its neighbours), its distance from the defect in Å, its initial-state shift in r²SCAN, and the change in that from the perfect film, in eV", "rows": ["O 111 (GaZn2) 1.68 -0.13 0.52", "Ga 20 (4 O) 2.06 0.04 0.07", "O 155 (GaZn2) 2.56 -0.46 0.02", "O 148 (Ga2Zn) 2.67 0.30 0.47", "O 99 (Ga2Zn2, was Ga2Zn) 2.70 0.79 0.47", "Ga 32 (4 O) 2.89 0.16 0.37", "O 91 (Ga2Zn2) 3.06 1.15 0.01", "Zn 58 (4 O) 3.11 -0.43 0.19", "O 118 (GaZn3) 3.17 -0.13 -0.01", "O 159 (GaZn2) 3.22 -0.03 -0.01", "O 96 (Ga3) 3.28 0.49 0.20", "Ga 12 (4 O) 3.31 -0.32 -0.15", "Ga 16 (5 O, was 4 O) 3.37 -0.15 0.26", "Ga 35 (4 O) 3.64 0.60 0.38", "O 121 (Ga2Zn) 3.69 -0.08 -0.32", "Zn 65 (4 O) 3.81 0.66 0.24", "Zn 59 (4 O) 3.85 1.11 0.06", "Zn 50 (4 O) 3.90 -0.03 -0.07"]}, "initial-state_shifts_in_r²SCAN_of_the_cell's_89_O": {"mean_change_from_the_perfect_film_of_the_10_within_4_Å_eV": 0.19, "greatest_eV": {"here": 1.15, "at_the_same_sites_in_the_perfect_film": 1.13}, "number_over_+0.8_eV": {"here": 4, "at_the_same_sites_in_the_perfect_film": 2}}, "rough_addition_to_the_shifts_beside_the_defect_if_it_were_alone,_with_no_background_or_free_carriers,_as_a_point_charge_in_the_film's_calculated_static_permittivity_eV": 0.49, "mean_seconds_for_one_hole_on_16_vCPUs,_with_the_last_two_starting_from_r²SCAN's_orbitals": {"the start in PBEsol": 183, "r²SCAN": 232, "LAK": 262, "HSE06": 2654}, "run_times": ["r²SCAN ground state, with core levels and field gradients, in VASP, 2 runs (161 to 162 atoms): 352 to 529 s each on 16 vCPUs (AMD EPYC).", "single points with a core hole in r²SCAN, then LAK, then HSE06, in VASP, 2 runs (161 atoms): 2,829 to 3,838 s each on 16 vCPUs (AMD EPYC, Intel Xeon).", "LAK ground state, with core levels and field gradients, in VASP (161 atoms): 561 s on 16 vCPUs (AMD EPYC).", "HSE06 ground state, with core levels and field gradients, in VASP (161 atoms): 3,676 s on 16 vCPUs (AMD EPYC)."]}